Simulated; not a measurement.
{"guest": "Rh", "face": "tetragonal WSi₂(112)", "about": "Rh in place of W, from the face inwards. That bears on whether it gathers at the face of a growing film of WSi2, or is buried in it. The face was cut from the crystal with a = 3.23, c = 7.86 Å, with Si outermost. Its outer atoms shift off their symmetric places, in patterns that lie within 0.02 eV a cell of one another.", "method": "Plane-wave PAW DFT in VASP 6.6.1, with its usual datasets at 450 eV. rev-vdW-DF2 made the structures, from the proposals of the learned potential PET-MAD. RPBE, BEEF-vdW and r²SCAN+rVV10 are single points on those, with all lengths scaled to each one's own lattice. The face is an ideal one, in a small cell with no other defect, and energies are electronic unless they say otherwise. The slab is W20Si48, 10.4 Å thick with its lowest 20 atoms held, in a cell of 0.83 nm² by 24 Å. Its k-mesh is 3×2 shifted for structures and 4×4 shifted for energies, which are extrapolated from a Gaussian smearing of 0.2 eV, and have a dipole correction. The slab's runs have no spin, and each state was tested for a magnet from one start in rev-vdW-DF2. Against rev-vdW-DF2's, lengths are +0.5% in RPBE, +0.0% in BEEF-vdW, -0.6% in r²SCAN+rVV10. The guest is counted from solid Rh, and the atom that it replaces from solid W, which needn't be in equilibrium with this compound.", "search": "One W atom was replaced in each of 3 of its planes. At each site, PET-MAD relaxed 32 starts up to 1.5 Å off the site, and DFT the lowest one or two that stayed within 2.4 Å of it and left the other atoms on theirs. Any structure in which whole planes of the film had slid was set aside, even if lower, since these values are for the unfaulted film. The guest may be lower between the atoms, on top of the face, or where a neighbour has filled the site, none of which is sought here, and nor is any barrier.", "known_errors": ["Our check against measurements, mostly quoted ones, had only lone atoms in pure metals, with no halogen and only two on a lattice site. It added the interstitials' zero-point energies. For the deepest H's energy against the enthalpy of solution in the bulk, in 14 cases (H), rev-vdW-DF2 was off by a mean 0.11 eV (24% of their mean size), and by 21% in the changes between them, which met our mark. The first figure is 42% in RPBE, 52% in BEEF-vdW and 23% in r²SCAN+rVV10. For the face's state against the deepest, beside the enthalpy of segregation, in 15 cases (C, S, Si and H), rev-vdW-DF2 was off by a mean 0.29 eV (23% of their mean size), and by 56% in the changes between them, which missed our mark. The first figure is 25% in RPBE, 25% in BEEF-vdW and 30% in r²SCAN+rVV10. Those on a lattice site were off by 0.70 eV (50%) and 0.75 eV (79%), against measurements that we had marked beforehand as weak.", "In random samples, the differences between a case's states and tops moved by a mean 0.01 eV (1% of their mean size) and at most 0.10 eV, in 174 cases, with two more k-points each way in rev-vdW-DF2. Lone atoms' formation energies then moved by a mean 0.01 eV (1% of their mean size) and at most 0.14 eV, in 171 cases. The Bader charges' grid wasn't tested.", "Our DFT code, a second code with its own datasets, differed on the energies between states and tops by a mean 0.02 eV (1% of their mean size) and at most 0.14 eV, in 122 cases, and in r²SCAN+rVV10 by a mean 0.02 eV (1% of their mean size) and at most 0.15 eV, in 122 cases. It didn't repeat the formation energies.", "On lattice sites, a larger slab moved those differences in rev-vdW-DF2 by a mean 0.11 eV (13% of their mean size) and at most 0.53 eV, in 18 cases, and the formation energies by a mean 0.09 eV (5% of their mean size) and at most 0.59 eV, in 20 cases.", "Between the atoms, a larger slab moved those differences in rev-vdW-DF2 by a mean 0.08 eV (4% of their mean size) and at most 0.37 eV, in 9 cases, and the formation energies by a mean 0.05 eV (4% of their mean size) and at most 0.20 eV, in 9 cases.", "With three times the starts, on the same potential, 1 of 119 states and 1 of 15 tops were new or over 0.05 eV lower."], "sites": [{"site_under_the_outermost_atoms_Å": 1.2, "the_guest_lies": "in the site", "formation_energy_eV": {"rev-vdW-DF2": -0.69, "RPBE": -0.66, "BEEF-vdW": -0.65, "r²SCAN+rVV10": -0.61, "range": "0.08 eV, 12% of their mean size", "signs": "agree"}, "energy_over_that_at_5.1_Å_eV": {"rev-vdW-DF2": -0.75, "RPBE": -0.7, "BEEF-vdW": -0.75, "r²SCAN+rVV10": -0.76, "range": "0.06 eV, 8% of their mean size", "signs": "agree"}, "in_rev-vdW-DF2": {"move_off_the_site_Å": 0.19, "height_over_the_clean_face's_outermost_atoms_Å": -1.4, "nearest_neighbours_Å": {"Si": [2.45, 2.52, 2.56, 2.58, 2.58, 2.63, 2.64, 2.67, 2.81]}, "bader_charge_e": -0.88, "largest_move_of_a_film_atom_Å": 0.21, "it_and_its_neighbours_Å": "Rh 0.00 0.00 -1.40; Si 0.00 -0.02 -3.85; Si 0.00 2.28 -2.47; Si 0.00 -2.31 -2.51; Si -2.30 1.14 -1.65; Si 2.30 1.15 -1.65; Si -2.20 -1.13 -0.50; Si 2.20 -1.13 -0.49; Si -0.02 2.14 0.20; Si 0.02 -2.35 0.14"}}, {"site_under_the_outermost_atoms_Å": 3.1, "the_guest_lies": "in the site", "formation_energy_eV": {"rev-vdW-DF2": -0.25, "RPBE": -0.27, "BEEF-vdW": -0.22, "r²SCAN+rVV10": -0.2, "range": "0.07 eV, 30% of their mean size", "signs": "agree"}, "energy_over_that_at_5.1_Å_eV": {"rev-vdW-DF2": -0.31, "RPBE": -0.32, "BEEF-vdW": -0.31, "r²SCAN+rVV10": -0.34, "range": "0.03 eV, 9% of their mean size", "signs": "agree"}, "in_rev-vdW-DF2": {"move_off_the_site_Å": 0.09, "height_over_the_clean_face's_outermost_atoms_Å": -3.23, "nearest_neighbours_Å": {"Si": [2.56, 2.56, 2.57, 2.59, 2.63, 2.63, 2.68, 2.69, 2.92, 2.97]}, "bader_charge_e": -0.75, "largest_move_of_a_film_atom_Å": 0.17, "it_and_its_neighbours_Å": "Rh 0.00 0.00 -3.23; Si 0.00 -2.27 -4.42; Si -0.02 0.00 -0.67; Si 0.00 0.00 -5.80; Si 0.00 2.30 -4.42; Si 2.30 1.14 -3.79; Si -2.30 1.14 -3.78; Si 2.31 -1.17 -2.50; Si -2.31 -1.17 -2.50; Si -0.01 -2.31 -1.45; Si 0.00 2.40 -1.49"}}, {"site_under_the_outermost_atoms_Å": 5.1, "the_guest_lies": "in the site", "formation_energy_eV": {"rev-vdW-DF2": 0.06, "RPBE": 0.04, "BEEF-vdW": 0.09, "r²SCAN+rVV10": 0.14, "range": "0.10 eV, of values near zero", "signs": "agree"}, "in_rev-vdW-DF2": {"move_off_the_site_Å": 0.01, "height_over_the_clean_face's_outermost_atoms_Å": -5.1, "nearest_neighbours_Å": {"Si": [2.63, 2.66, 2.66, 2.66, 2.66, 2.67, 2.68, 2.68, 2.68, 2.68], "W": [3.17, 3.17, 3.17, 3.18]}, "bader_charge_e": -0.69, "largest_move_of_a_film_atom_Å": 0.12, "it_and_its_neighbours_Å": "Rh 0.00 0.00 -5.10; Si 0.00 -0.01 -7.73; Si 0.00 -0.03 -2.45; Si -2.31 1.13 -5.77; Si 0.00 2.28 -3.74; Si 2.32 1.13 -5.77; Si 0.00 2.29 -6.46; Si 0.00 -2.31 -3.75; Si -2.31 -1.15 -4.38; Si 2.32 -1.15 -4.38; Si 0.00 -2.31 -6.47; W -2.25 1.10 -3.17; W 2.26 1.10 -3.16; W -2.25 -1.13 -7.03; W 2.26 -1.13 -7.03"}}], "run_times": ["rev-vdW-DF2 single points on a crystal at several volumes in VASP, 3 runs (1 to 3 atoms): 327 to 403 s each on 16 vCPUs (AMD EPYC, Intel Xeon).", "RPBE single points on a crystal at several volumes in VASP, 3 runs (1 to 3 atoms): 21 to 76 s each on 16 vCPUs (AMD EPYC, Intel Xeon).", "BEEF-vdW single points on a crystal at several volumes in VASP, 3 runs (1 to 3 atoms): 228 to 552 s each on 16 vCPUs (AMD EPYC, Intel Xeon).", "r²SCAN+rVV10 single points on a crystal at several volumes in VASP, 3 runs (1 to 3 atoms): 82 to 250 s each on 16 vCPUs (AMD EPYC).", "a search with the learned potential PET-MAD, 4 runs (68 atoms): 53 to 108 s each on 16 vCPUs (AMD EPYC).", "rev-vdW-DF2 relaxation of a slab in VASP, with the learned potential PET-MAD choosing the steps, 6 runs (68 atoms): 527 to 1,083 s each on 16 vCPUs (AMD EPYC).", "rev-vdW-DF2 single point on a slab in VASP, with Bader's charges by critic2, 4 runs (68 atoms): 460 to 925 s each on 16 vCPUs (AMD EPYC).", "RPBE, BEEF-vdW and r²SCAN+rVV10 single points on a slab in VASP, 4 runs (68 atoms): 3,207 to 4,465 s each on 16 vCPUs (AMD EPYC, Intel Xeon).", "rev-vdW-DF2 test for spin in VASP, 4 runs (68 atoms): 928 to 7,382 s each on 16 vCPUs (AMD EPYC)."]}